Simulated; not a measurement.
{"formula": "Ta2O5", "space_group": "C2", "property": "Raman spectrum", "method": {"name": "harmonic modes at Γ, from force constants, Born charges and Raman tensors by perturbation theory in r²SCAN, with Placzek's formula for a powder's areas at 532 nm and 300 K, off resonance", "program": "The DFT code, with our own scripts for the modes, their symmetries and their areas", "known_error": "In our tests on 40 insulators, half of 110 measured Raman lines were met within 1.4%, and nine in ten within 7%; the line of largest area was the one that is measured strongest in 8 of 10 crystals (whose spectra we took from memory), and no efficiency was set against a measured one."}, "notes": ["Strongest means of largest area. Widths aren't calculated, and a narrow line may stand taller.", "A mode whose frequency is imaginary or zero has no Raman strength.", "Only a few kinds of bond are examined in naming a mode's motion, so it may also stretch others.", "A negative frequency is an imaginary one.", "Wavevectors q are in the reciprocal axes of the conventional cell.", "The values leave out spin–orbit coupling.", "The remaining notes are on the crystal's structure and ground state.", "The gap in r²SCAN is typically 20 to 30% too narrow, by our tests."], "caution": "Some of these results are doubtful; see the notes after them.", "structure": {"cell": {"a": 6.028, "b": 5.129, "c": 5.768, "beta": 118.21}, "sites": [["Ta", "4c", 0.1906, 0, 0.7938], ["O", "2a", 0, 0.7608, 0], ["O", "4c", 0.0751, 0.3295, 0.8522], ["O", "4c", 0.1751, 0.9763, 0.4597]], "relaxed_in": "r²SCAN", "starting_structure": "a calculated one from the Materials Project"}, "values": {"lines_allowed_by_symmetry": 18, "strongest_line_cm-1": 726, "strongest_line_percent_of_area": 20, "strongest_line_efficiency_1e-9_per_cm_per_sr": 170, "total_efficiency_1e-9_per_cm_per_sr": 880, "lines": [{"frequency_cm-1": -21, "symmetry": "B", "area_percent_of_strongest": null, "kinetic_energy_and_motion": "O 58%, Ta 42%"}, {"frequency_cm-1": 118, "symmetry": "A", "area_percent_of_strongest": 46, "kinetic_energy_and_motion": "Ta 98%"}, {"frequency_cm-1": 209, "symmetry": "B", "area_percent_of_strongest": 10, "kinetic_energy_and_motion": "O 90%"}, {"frequency_cm-1": 230, "symmetry": "B", "area_percent_of_strongest": 18, "kinetic_energy_and_motion": "Ta 51%, O 49%"}, {"frequency_cm-1": 262, "symmetry": "A", "area_percent_of_strongest": 13, "kinetic_energy_and_motion": "O 54%, Ta 46%"}, {"frequency_cm-1": 290, "symmetry": "A", "area_percent_of_strongest": 25, "kinetic_energy_and_motion": "Ta 53%, O 47%"}, {"frequency_cm-1": 343, "symmetry": "B", "area_percent_of_strongest": 19, "kinetic_energy_and_motion": "O 94%"}, {"frequency_cm-1": 405, "symmetry": "B", "area_percent_of_strongest": 40, "kinetic_energy_and_motion": "O 83%, Ta 17%; stretches Ta–O"}, {"frequency_cm-1": 416, "symmetry": "A", "area_percent_of_strongest": 93, "kinetic_energy_and_motion": "O 89%"}, {"frequency_cm-1": 468, "symmetry": "A", "area_percent_of_strongest": 36, "kinetic_energy_and_motion": "O 97%"}, {"frequency_cm-1": 514, "symmetry": "B", "area_percent_of_strongest": 2, "kinetic_energy_and_motion": "O 97%; stretches Ta–O"}, {"frequency_cm-1": 542, "symmetry": "A", "area_percent_of_strongest": 5, "kinetic_energy_and_motion": "O 98%; stretches Ta–O"}, {"frequency_cm-1": 559, "symmetry": "A", "area_percent_of_strongest": 10, "kinetic_energy_and_motion": "O 97%; stretches Ta–O"}, {"frequency_cm-1": 580, "symmetry": "B", "area_percent_of_strongest": 4, "kinetic_energy_and_motion": "O 95%; stretches Ta–O"}, {"frequency_cm-1": 701, "symmetry": "B", "area_percent_of_strongest": 19, "kinetic_energy_and_motion": "O 99%; stretches Ta–O"}, {"frequency_cm-1": 726, "symmetry": "A", "area_percent_of_strongest": 100, "kinetic_energy_and_motion": "O 99%; stretches Ta–O"}, {"frequency_cm-1": 754, "symmetry": "A", "area_percent_of_strongest": 61, "kinetic_energy_and_motion": "O 97%; stretches Ta–O"}, {"frequency_cm-1": 779, "symmetry": "B", "area_percent_of_strongest": 7, "kinetic_energy_and_motion": "O 99%; stretches Ta–O"}], "optical_modes_by_where_symmetry_allows_them": {"Raman and infrared": "9A + 9B"}, "mean_electronic_permittivity": 5.49}, "measured": ["Measured on Ta2O5 (phase not stated): electronic permittivity 4.84 (from refractive index squared).", "Measured on Ta2O5 (phase not stated): electronic permittivity 4.8."], "ground_state": {"method": "r²SCAN", "program": "dft", "energy_above_hull_meV_per_atom": 413, "magnetic_order": "none"}, "notes_on_the_results": {"notes": ["The line at 416 cm⁻¹ is 93% as strong as the strongest, so a small error could make them change places.", "In the vibration at 726 cm⁻¹, with the largest move of an atom taken as 0.1 Å, the first-order changes of length include −0.05 to +0.09 Å for Ta–O (1.89 to 2.14 Å long, and changing most at 1.92).", "The lowest frequency is too near zero to tell whether the crystal would distort, since for such a vibration a real one under 30 cm⁻¹ can't be told from an imaginary one.", "Polar modes are given at their transverse frequencies, with only the Raman area that is scattered within about 15 cm⁻¹ of those. Their longitudinal and oblique waves scatter at other frequencies, up to 831 cm⁻¹, and are left out of the lines, the total and the shares.", "Its harmonic spectrum, by frozen waves, has a mode of 147i cm⁻¹ at the zone-boundary point q = (1, 0, 0), so the crystal may distort at 0 K, and all of this is for the undistorted structure.", "The remaining notes are on the crystal's structure and ground state.", "The crystal lies 413 meV per atom above another structure of this formula, one built by analogy with a form of Nb₂O₅, in space group C2/c."]}, "run_times": {"this_property": ["r²SCAN DFPT Γ-point phonons, permittivity and Born charges with their ground state (7 atoms, 128 k-points, further k-points of its own for the field's response): 26 s on 4 vCPUs (Intel Xeon 6975P-C).", "r²SCAN DFPT Γ-point phonons with their ground state (7 atoms, 486 k-points): 1.9 min on 4 vCPUs (Intel Xeon Platinum 8488C).", "r²SCAN DFPT Raman tensors and χ⁽²⁾ with their ground state (7 atoms, 48 k-points, 144-point k-mesh for the density and further k-points of its own for the field's response): 33 s on 16 vCPUs (AMD EPYC).", "Together these used 18 vCPU-minutes."]}}